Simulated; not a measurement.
{"formula": "ScMn2SiC", "space_group": "Cmcm", "property": "magnetic ground state among collinear orders", "method": {"name": "r²SCAN", "program": "dft", "known_error": "On metals of V to Ni other than oxides and halides in our tests, it told rightly whether a magnet has a net moment or is an antiferromagnet in 82 of 96, made strong magnets' net moments 14% too large on average, and gave moments to 13 of 22 that have no magnetic order. Its competing phases and elements may have used one too. Put on one zero, their energies agreed within 0.13 meV per atom in nine of ten, but about one magnetic run in fifty ended in another state."}, "notes": ["The moments are spins alone, and a site's is that within a sphere whose radius is about 0.4 of its atom's shortest bond.", "Moments that are too large can reverse the polarisation's sign, as they do in iron.", "In our tests r²SCAN made most magnetic metals' net moments too large, a few by over half. A weak moment can be several times too large, and even a large one may not be real."], "caution": "Some of these results are doubtful; see the notes after them.", "structure": {"cell": {"a": 3.521, "b": 10.497, "c": 6.903}, "sites": [["Sc", "4c", 0, 0.4629, 0.25], ["Mn", "8f", 0, 0.1668, 0.0588], ["Si", "4c", 0, 0.7403, 0.25], ["C", "4a", 0, 0, 0]], "relaxed_in": "r²SCAN", "starting_structure": "a calculated one, made by putting other elements into a structure from the Materials Project or the Crystallography Open Database and relaxing it with the learned potential PET-OMat"}, "values": {"magnetic_order": "ferromagnetic", "kind_of_order_is_decided_in_this_method": true, "net_moment_μB_per_formula_unit": 3.27, "magnetisation_T": 0.6, "site_moments_μB": {"Sc": -0.06, "Mn": 1.57, "Si": -0.09, "C": -0.17}, "spin_polarisation_at_fermi_level_percent": -6, "list_of_orders": [{"order": "parallel spins", "energy_meV_per_magnetic_atom": 0}, {"order": "spins opposed in none of the Mn–Mn pairs at 2.61 Å, none at 2.64 Å and all at 3.59 Å", "energy_meV_per_magnetic_atom": 35}, {"order": "spins opposed in all of the Mn–Mn pairs at 2.61 Å, none at 2.64 Å and all at 3.59 Å", "energy_meV_per_magnetic_atom": 50}, {"order": "spins opposed in none of the Mn–Mn pairs at 2.61 Å, all at 2.64 Å and none at 3.59 Å", "energy_meV_per_magnetic_atom": 51}]}, "ground_state": {"method": "r²SCAN", "program": "dft", "energy_above_hull_meV_per_atom": 28}, "notes_on_the_results": {"notes": ["By their coarse meshes of k-points, the list's energies can be several meV off.", "The polarisation is averaged over about 0.1 eV, and is negative since it favours the minority spin.", "This is the lowest state found from 19 collinear starts. The list's distances and energies, per Mn, are from rougher runs with fewer k-points, on the structure relaxed from parallel spins. With the two compared states relaxed and with the full k-points, the best other state lies 21 meV per Mn higher. The list leaves out further states, from +57 up.", "The best other state, which lay at +35 meV per Mn in the rougher runs, has relaxed into a structure that differs from the ground state's by a strain of up to 3.9% and shifts of up to 0.05 Å. A start with parallel spins that is relaxed from there reaches no clearly lower form."]}}